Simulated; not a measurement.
{"formula": "Sr3Ca4Sn3N2", "space_group": "Cmmm", "property": "plasma frequency and Fermi velocity", "method": {"name": "r²SCAN", "program": "The DFT code and BoltzTraP2 26.3.1", "known_error": "In our tests on 28 metals, its plasma frequencies missed the measured ones by 13% in the median and were mostly too high, most of all in the magnets Fe and FeSn, at 1.7 and 2.6 times the measured."}, "notes": ["BoltzTraP2 interpolated the bands from 837 irreducible k-points. The sums over the Fermi surface are at 300 K, without spin–orbit coupling. The plasma frequency is Drude's, unscreened. All electrons are taken to have one mean free path λ, which isn't calculated. Correlations that make electrons heavier are left out."], "caution": "Some of these results are doubtful; see the notes after them.", "structure": {"cell": {"a": 4.87, "b": 25.689, "c": 5.04}, "sites": [["Sr", "2a", 0, 0, 0], ["Sr", "4i", 0, 0.1971, 0], ["Ca", "4i", 0, 0.4037, 0], ["Ca", "4j", 0, 0.0924, 0.5], ["Sn", "2c", 0.5, 0, 0.5], ["Sn", "4j", 0, 0.2902, 0.5], ["N", "4i", 0, 0.1024, 0]], "relaxed_in": "r²SCAN", "starting_structure": "a calculated one from the Open Quantum Materials Database"}, "values": {"plasma_frequency_eV": 1.33, "rms_fermi_velocity_1e5_m_per_s": 3.63, "resistivity_times_mean_free_path_1e-16_ohm_m2": 117, "lowest_plasma_frequency_eV": 0.78, "highest_plasma_frequency_eV": 1.68, "resistivity_times_mean_free_path_along_best_axis_1e-16_ohm_m2": 75.8, "resistivity_times_mean_free_path_along_worst_axis_1e-16_ohm_m2": 263}, "ground_state": {"method": "r²SCAN", "program": "dft", "energy_above_hull_meV_per_atom": 20, "magnetic_order": "none"}, "notes_on_the_results": {"notes": ["The plasma frequency is 1.68 eV along a, 1.38 along c and 0.78 along b, with a root mean square of 1.33. On their own k-mesh, these sums have 0.14 states per eV and atom at the Fermi level.", "The resistivity times λ is 75.8 × 10⁻¹⁶ Ω m² along a, 117 along c and 263 along b, with a harmonic mean of 117.", "In this method it has few carriers, whose number rests on a slight overlap of the bands, so these figures are only rough."]}, "run_times": {"this_property": ["r²SCAN single point with band energies, 7 runs (12 atoms, 160 k-points): from 7 s (bands at 135 k-points) to 84 s (bands at 320 k-points) on 16 vCPUs, summing to 2.8 min.", "BoltzTraP2, band interpolation and Boltzmann transport, 4 runs (12 atoms, 5 bands): from 2 s (60 irreducible k-points) to 4 s (837 irreducible k-points) on 4 vCPUs (Intel Xeon), summing to 11 s.", "Together these used 46 vCPU-minutes."]}}